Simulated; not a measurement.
{"formula": "Zr2WSi2", "space_group": "P4/mbm", "property": "surface energy and work function", "of": {"face": "(1 0 0)", "termination": "Zr, with Si at 0.31 Å beneath it as cut"}, "method": {"name": "r²SCAN on a slab", "program": "dft", "known_error": "In our r²SCAN tests, work functions were 0.2 eV too low on average and up to 0.7 (37 faces of 16 crystals), and five elements' mean surface energies within 21% of measurement; compounds' are untested."}, "notes": ["The surface stress is rough: in our test on one face of a metal, it went from 0.8 to 1.9 N/m with the mesh and the thickness.", "The cut breaks 15.7 Zr–Si (2.66 Å), 15.7 Zr–W (3.12 Å), 15.7 Zr–Zr (3.50 Å) and 7.9 W–Si (2.64 Å) bonds per nm², for the two new faces together.", "The slab is bare and stoichiometric. A learned potential (PET-OMat) chose its cut and starting positions, from which r²SCAN relaxed it. A reconstruction may have been missed, and no other thickness was tried.", "The values leave out spin–orbit coupling."], "values": {"surface_energy_J_per_m2": 2.65, "work_function_eV": 3.9, "tensile_surface_stress_averaged_over_directions_N_per_m": 4.7, "outer_atoms_move_out_from_slab_middle_A": {"Zr": -0.13}}, "structure": {"cell": {"a": 6.699, "c": 3.794}, "sites": [["Zr", "4g", 0.1748, 0.6748, 0], ["W", "2b", 0, 0, 0.5], ["Si", "4h", 0.372, 0.872, 0.5]], "relaxed_in": "r²SCAN", "starting_structure": "a calculated one from the Alexandria database", "slab": {"atoms": 20, "thickness_A": 13.4, "surface_cell": {"a": 3.79, "b": 6.7, "gamma": 90.0}}}, "ground_state": {"method": "r²SCAN", "program": "dft", "energy_above_hull_meV_per_atom": 27, "magnetic_order": "none"}, "notes_on_the_results": {"notes": ["Another cut of this face gives 2.51 J/m²."]}, "run_times": {"this_property": ["The learned potential PET-OMat, first guess at the structure, which DFT may not use (10 atoms): 7 s on 4 vCPUs (Intel Xeon).", "The learned potential PET-OMat, screening and relaxations of candidate slabs, 3 runs (at most 112 atoms): from 28 s (1 face) to 3.8 min (11 faces) on 16 vCPUs, summing to 5.1 min.", "r²SCAN relaxation in a fixed cell (50 atoms, 24 k-points, cell with vacuum, 5 steps): 5 s on one H100 GPU.", "r²SCAN relaxation in a fixed cell, 4 runs (cell with vacuum): from 28 s (20 atoms, 60 k-points, 5 steps) to 65 s (60 atoms, 20 k-points, 5 steps) on 16 vCPUs, summing to 2.9 min.", "r²SCAN single point, 9 runs: from 12 s (10 atoms, 1,350 k-points) to 71 s (60 atoms, 48 k-points, cell with vacuum) on 16 vCPUs (AMD EPYC), summing to 5.4 min.", "r²SCAN single point (10 atoms, 1,404 k-points): 1.7 min on 4 vCPUs (Intel Xeon 6975P-C).", "Together these used 3.7 vCPU-hours and 5 s of an H100.", "These runs were for 5 cuts of its faces together."]}}